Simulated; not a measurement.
{"formula": "TiMnCo2Pt2Al2", "space_group": "P-4m2", "property": "Bader charges", "method": {"name": "r²SCAN, with Bader's analysis of the density", "program": "our DFT code", "known_error": "In our tests on over 100 crystals, our DFT code's and VASP's mean charges of an element differed by 0.01 e in the median, and by about 0.3 e at most, in perchlorates, where our DFT code's match a calculation with all the electrons."}, "notes": ["Sites are numbered by element in the order of the structure's list, and are given only where an element's atoms differ by 0.05 e or more.", "A Bader charge is not an oxidation state: in a salt it's usually smaller, and in an alloy it also counts how the atoms share the space.", "Our own script averages the atoms' charges, and gives any maximum of the density on a bond between two like atoms of a non-metal or metalloid to those atoms.", "Electrons between the atoms, as in an electride, count as an atom's unless the density has a maximum there.", "The values leave out spin–orbit coupling.", "The remaining notes are on the crystal's structure and ground state.", "r²SCAN can give a metal moments that are too large, or that the real one lacks, and can choose the wrong order."], "values": {"mean_charges_e": {"Ti": 1.52, "Mn": 0.79, "Co": -0.51, "Pt": -2.57, "Al": 1.92}, "charges_of_unlike_sites_e": {"Al1": 1.99, "Al2": 1.84}, "mean_basin_volumes_Å3": {"Ti": 8.9, "Mn": 10.4, "Co": 14.3, "Pt": 24.8, "Al": 5.9}}, "structure": {"cell": {"a": 4.274, "c": 5.985}, "sites": [["Ti", "1a", 0, 0, 0], ["Mn", "1c", 0.5, 0.5, 0.5], ["Co", "2g", 0, 0.5, 0.2528], ["Pt", "2g", 0, 0.5, 0.7556], ["Al", "1b", 0.5, 0.5, 0], ["Al", "1d", 0, 0, 0.5]], "relaxed_in": "r²SCAN", "starting_structure": "a calculated one from the Open Quantum Materials Database"}, "ground_state": {"method": "r²SCAN", "program": "our DFT code", "energy_above_hull_meV_per_atom": 0, "magnetic_order": "ferromagnetic"}, "run_times": {"this_property": ["Our DFT code, r²SCAN single point with Bader charges (8 atoms, 768 k-points, spin-polarised): 2.0 min on 4 vCPUs (AMD EPYC)."]}}